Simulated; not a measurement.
{"formula": "Sr2Bi2O2Se3", "space_group": "C2/m", "property": "surface energy and band edges", "of": {"face": "(2 0 -1)", "termination": "Se, with Bi at 1.41 Å beneath it as cut"}, "method": {"name": "r²SCAN on a slab, with HSE06 for the band edges that are marked so", "program": "dft", "known_error": "In our tests on ten faces, ionisation energies were on average 0.4 eV off in HSE06 and 0.8 in r²SCAN, and up to 1.1 and 1.7 too low (MgO), and seven faces' affinities 0.3 and 0.4 eV off on average, and up to 0.9 and 1.2; the surface energy is untested."}, "notes": ["The cut breaks 11.9 Sr–Se (3.44 Å) bonds per nm², for the two new faces together.", "The slab is bare and stoichiometric. A learned potential (PET-OMat) chose its cut and starting positions, from which r²SCAN relaxed it, with its middle held. A reconstruction may have been missed.", "The remaining notes are on the crystal's structure and ground state.", "Without spin–orbit coupling, the gap in r²SCAN of a compound of Pb, Bi or Po can be far wider than the real one, as it is in PbTe and Bi₂Te₃.", "With spin–orbit coupling a gap in r²SCAN is usually too narrow, so it needn't be nearer the real one than the gap without."], "values": {"surface_energy_J_per_m2": 0.28, "ionisation_energy_eV": 4.93, "electron_affinity_eV": 3.44, "ionisation_energy_hse06_eV": 5.07, "electron_affinity_hse06_eV": 3.38, "gap_at_face_eV": 1.48, "tensile_surface_stress_averaged_over_directions_N_per_m": -0.1, "outer_atoms_move_out_from_slab_middle_A": {"Se": -0.13}}, "structure": {"cell": {"a": 13.566, "b": 4.101, "c": 9.581, "beta": 123.17}, "sites": [["Sr", "4i", 0.1069, 0, 0.3977], ["Bi", "4i", 0.3086, 0, 0.8624], ["O", "4i", 0.3126, 0, 0.6479], ["Se", "2a", 0, 0, 0], ["Se", "4i", 0.3714, 0, 0.2858]], "relaxed_in": "r²SCAN", "starting_structure": "a measured one from the Crystallography Open Database", "slab": {"atoms": 27, "thickness_A": 20.0, "surface_cell": {"a": 4.1, "b": 8.42, "gamma": 75.9}}}, "ground_state": {"method": "r²SCAN", "program": "dft", "energy_above_hull_meV_per_atom": 0, "magnetic_order": "none"}, "notes_on_the_results": {"notes": ["The values leave out spin–orbit coupling, which takes the crystal's gap from 1.48 to 1.03 eV, and can move both band edges.", "The remaining notes are on the crystal's structure and ground state.", "The crystal's relaxation began in space group P2_1/c with 18 atoms in the primitive cell, and ended within 0.03 Å of the higher symmetry of space group C2/m."]}, "run_times": {"this_property": ["The learned potential PET-OMat, first guess at the structure, which DFT may not use (9 atoms): 8 s on 4 vCPUs (AMD EPYC).", "The learned potential PET-OMat, screening and relaxations of candidate slabs, 3 runs (at most 128 atoms): from 34 s (1 face) to 4.0 min (14 faces) on 16 vCPUs, summing to 5.5 min.", "r²SCAN relaxation in a fixed cell, 6 runs (cell with vacuum): from 9 s (18 atoms, 8 k-points, 6 steps) to 2.0 min (54 atoms, 6 k-points, 9 steps) on 16 vCPUs, summing to 5.2 min.", "r²SCAN single point, 6 runs: from 7 s (9 atoms, 60 k-points) to 22 s (36 atoms, 4 k-points, cell with vacuum) on 4 vCPUs (AMD EPYC), summing to 89 s.", "r²SCAN single point, 6 runs (cell with vacuum): from 15 s (27 atoms, 15 k-points) to 75 s (72 atoms, 9 k-points) on 16 vCPUs, summing to 3.4 min.", "r²SCAN single point with band energies, 3 runs (cell with vacuum): from 24 s (27 atoms, 15 k-points, bands at 35 k-points) to 3.4 min (72 atoms, 9 k-points, bands at 14 k-points) on 16 vCPUs, summing to 4.7 min.", "r²SCAN single point with band energies, 2 runs (9 atoms, bands at 1 k-point): 6 s (81 k-points) and 13 s (36 k-points) on 4 vCPUs.", "HSE06 single point with band energies (9 atoms, 81 k-points, bands at 5 k-points): 30 s on 16 vCPUs (AMD EPYC).", "HSE06 single point, 3 runs (cell with vacuum): from 33 s (18 atoms, 6 k-points) to 2.1 min (45 atoms, 4 k-points) on 16 vCPUs (AMD EPYC), summing to 3.5 min.", "Together these used 6.2 vCPU-hours.", "These runs were for 3 cuts of its faces together."]}}